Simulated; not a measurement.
{"formula": "Sc5BTe4", "space_group": "I4/m", "property": "relaxed structure and formation energy", "method": {"name": "r²SCAN", "program": "dft", "known_error": "On compounds other than oxides and halides in our tests, it missed measured formation enthalpies by 0.06 eV per atom and volumes by 1.6% on average. Its competing phases and elements may have used any of our builds. Put on one zero, their energies agreed within 0.13 meV per atom in nine of ten, but about one magnetic run in fifty ended in another state."}, "notes": ["The values with spin–orbit coupling rest on a further run, with no atom moved and the spins started along c. All the others leave it out.", "The hull is built from a list of measured and predicted phases of these elements, in the same method. Most of those were relaxed by a learned potential and then loosely by DFT, which in a few left the potential's cell as it was.", "In our tests the cohesive energies of 22 transition metals missed by 0.4 eV per atom on average, and a compound carries its elements' errors in proportion.", "The states at the Fermi level are averaged over about 0.1 eV.", "A label such as Sc1 counts that element's sites, in the structure's order.", "Our list of phases has no other structure of this formula, so none was compared."], "caution": "Some of these results are doubtful; see the notes after them.", "values": {"formation_energy_eV_per_atom": -1.163, "energy_above_hull_meV_per_atom": 54, "cohesive_energy_eV_per_atom": 4.7, "band_gap_eV": 0.0, "states_at_fermi_level_per_eV_per_atom": 0.34, "unenhanced_sommerfeld_coefficient_mJ_per_K2_per_mol_of_atoms": 0.8, "density_g_per_cm3": 5.2, "volume_Å3_per_atom": 23.83, "magnetic_order": "antiferromagnetic", "kind_of_order_is_decided_in_this_method": true, "net_moment_μB_per_formula_unit": 0.0, "formation_energy_with_spin_orbit_eV_per_atom": -1.156, "band_gap_with_spin_orbit_eV": 0.0, "states_at_fermi_level_with_spin_orbit_per_eV_per_atom": 0.34, "dimensions_of_bonding": 3, "is_polar": false, "nearest_neighbours_Å": {"Sc–B": 2.35, "Sc–Te": 2.91}, "neighbours": {"Sc1": "2 B at 2.85 Å, 4 Te at 2.92 Å and 8 Sc at 3.69 Å [ScB₂Te₄ octahedron]", "Sc2": "1 B at 2.35 Å, 5 Te at 2.91 to 3.34 Å and 4 Sc (2 at 3.33 and 2 at 3.69 Å) [ScBTe₅ octahedron, uneven bonds, angles 77 to 101°]", "B": "6 Sc (4 at 2.35 and 2 at 2.85 Å)", "Te": "6 Sc at 2.91 to 3.34 Å"}, "lowest_mixture_of_other_formulas": [{"formula": "Sc6BTe5", "space_group": "C2/m", "share_of_atoms": 0.933, "formation_energy_eV_per_atom": -1.239, "structure_is_by_analogy": true}, {"formula": "ScB2", "space_group": "P6/mmm", "share_of_atoms": 0.033, "formation_energy_eV_per_atom": -0.903, "structure_is_from": "the Materials Project"}, {"formula": "Sc2Te", "space_group": "Pnma", "share_of_atoms": 0.033, "formation_energy_eV_per_atom": -0.924, "structure_is_from": "the Materials Project"}], "energy_above_that_mixture_meV_per_atom": 54}, "structure": {"cell": {"a": 9.15, "c": 5.693}, "sites": [["Sc", "2a", 0, 0, 0], ["Sc", "8h", 0.2574, 0.4144, 0], ["B", "2b", 0, 0, 0.5], ["Te", "8h", 0.0917, 0.6939, 0]], "relaxed_in": "r²SCAN", "before_relaxation": {"source": "a guess, made by putting other elements into a known structure and scaling its cell", "space_group": "I4/m", "cell": {"a": 8.993, "c": 5.652}, "sites": [["Sc", "2a", 0, 0, 0], ["Sc", "8h", 0.2254, 0.4043, 0], ["B", "2b", 0, 0, 0.5], ["Te", "8h", 0.0923, 0.6952, 0]]}}, "notes_on_the_results": {"notes": ["DFT reaches this structure both by itself and after a learned potential has taken the relaxation's first steps. No distortion of lower symmetry was looked for, except any that an order of spins or orbitals brings, so the crystal may be unstable against one.", "Through its 4 Te, Sc1 shares edges with 4 Sc, and corners with 12 Sc (Sc–Te–Sc 79 to 166°). Through its 5 Te, Sc2 shares edges with 8 Sc, and corners with 9 Sc (Sc–Te–Sc 68 to 171°). That count leaves out B.", "The formation energy is relative to hcp Sc (ferromagnetic in r²SCAN, unlike the real metal; the moments lower that metal by about 40 meV per Sc atom), α-rhombohedral B and trigonal Te.", "Only some starts reach its moments, and DFT often gives such a metal moments that the real one lacks, so this one's may not be real."]}, "run_times": {"relaxation_and_ground_state": ["The learned potential PET-MAD, first guess at the structure, which DFT may not use (10 atoms): 11 s on 4 vCPUs (AMD EPYC).", "r²SCAN single point, 7 runs (10 atoms): from 7 s (160 k-points, light settings) to 19 s (192 k-points, spin-polarised, light settings) on 4 vCPUs (AMD EPYC), summing to 96 s.", "r²SCAN single point, 8 runs (spin-polarised): from 10 s (20 atoms, 80 k-points, light settings) to 31 s (10 atoms, 360 k-points) on 16 vCPUs (AMD EPYC), summing to 2.5 min.", "r²SCAN relaxation, 3 runs (spin-polarised, 4 steps): from 13 s (10 atoms, 160 k-points) to 27 s (20 atoms, 180 k-points) on 16 vCPUs (AMD EPYC), summing to 53 s.", "r²SCAN relaxation (10 atoms, 81 k-points, 5 steps): 13 s on 4 vCPUs (AMD EPYC).", "r²SCAN single point with band energies (20 atoms, 180 k-points, bands at 83 k-points, spin-polarised): 40 s on 16 vCPUs (AMD EPYC).", "r²SCAN single point with density of states (20 atoms, 54 k-points, 432-point k-mesh for the density of states, spin-polarised): 26 s on 16 vCPUs (AMD EPYC).", "r²SCAN+SOC single point with density of states (20 atoms, 54 k-points, 432-point k-mesh for the density of states): 74 s on 16 vCPUs (AMD EPYC).", "Together these used 99 vCPU-minutes."]}}